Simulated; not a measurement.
{"formula": "K3NaCr2O8", "space_group": "C2/c", "property": "lattice thermal conductivity", "of": {"temperature_K": 300}, "method": {"name": "the phonons' Boltzmann equation with three-phonon, four-phonon and isotope scattering, and wave-like tunnelling between branches, on forces from r²SCAN", "program": "The DFT code, phono3py 4.13 and FourPhonon 1.3, with our own scripts for the force constants", "known_error": "In our tests near 300 K, some in PBEsol, crystals that were too anharmonic for this method or had imaginary modes came out at 0.3 to 4 times the measured value."}, "notes": ["An element's sites are numbered in the order in which the structure lists them.", "Wavevectors q are in the reciprocal axes of the conventional cell.", "The remaining notes are on the crystal's structure and ground state.", "In a chromate or an alkali metal's vanadate, the gap in r²SCAN can be too wide, as four were by 15 to 23% in our tests."], "caution": "Some of these results are doubtful; see the notes after them.", "values": {"conductivity_W_per_m_K": null}, "structure": {"cell": {"a": 10.059, "b": 5.83, "c": 14.971, "beta": 89.75}, "sites": [["K", "4e", 0, 0.0564, 0.25], ["K", "8f", 0.172, 0.4796, 0.5858], ["Na", "4a", 0, 0, 0], ["Cr", "8f", 0.1625, 0.4832, 0.8644], ["O", "8f", 0.0829, 0.2416, 0.8836], ["O", "8f", 0.0826, 0.306, 0.4149], ["O", "8f", 0.1718, 0.4613, 0.2583], ["O", "8f", 0.1876, 0.0336, 0.092]], "relaxed_in": "r²SCAN", "starting_structure": "a measured one from the Crystallography Open Database"}, "ground_state": {"method": "r²SCAN", "program": "dft", "energy_above_hull_meV_per_atom": 0, "magnetic_order": "none"}, "notes_on_the_results": {"notes": ["The conductivity isn't settled, since the calculation gives its phonons a mean width of 25.9% of their frequencies, counting none as over 100%, which is too wide for the method, whose limit is 8%. That width may be the method's error, since the crystal has stiff bonds, with phonons up to 1018 cm⁻¹, and where such bonds swing, as in a molecular ion, this method can overstate four-phonon scattering. Without four-phonon scattering, whose calculated rates are unsure once they are so high, the mean width would be 5.1%. The fitted force constants give no imaginary phonon.", "The solution itself came to 0.53 W/(m K), as a mean over directions. That and the figures below may be far off, and count as no values. In our tests, crystals that were too anharmonic mostly came out at 0.4 to 0.9 times their measured conductivities, but CuI at 4 times. The force constants were fitted to the forces in 70 randomly displaced supercells, with Born charges found by perturbation theory with r²SCAN.", "By direction, the solution came to 0.51 W/(m K) along a, 0.49 along b and 0.58 along c.", "The heat capacity is 2.05 MJ/(m³ K). In displacements as large as classical thermal motion's, the cubic forces are 16% of the harmonic ones. The strongest bonds set that figure, which says little of a loosely held atom. Over all the modes, most of which carry little heat, the phonons' widths are on average 25.9% of their frequencies, and would be 5.1% without four-phonon scattering. Four-phonon collisions make 60% of the scattering of those that carry the heat.", "Half of the heat is carried by phonons below 50 cm⁻¹, and nine tenths below 352, in a spectrum that reaches 1018 and whose widest gap runs from 419 to 897. Half is carried by free paths of over 1.3 nm, in modes that hold 0.58% of the heat capacity. Half is carried by phonons that are faster than 2.2 km/s, and half by those that live longer than 0.75 ps. These medians follow whichever modes still carry the heat, so more scattering can raise them.", "By frequency, in steps of 50 cm⁻¹ from zero, the shares of the heat are 50, 22, 9, 3, 5, 0, 0, 4 and 3%, with 3% above 450. By branch, counted from the lowest at each wavevector, the first 6 carry 23, 19, 7, 3, 2 and 2%, and the other 78 together 45%.", "These are the 8 modes with the largest shares of the heat on this mesh of 210 wavevectors, each with its number of equivalent wavevectors, its frequency, speed and lifetime, and their joint share: branch 2 at q = (1/5, 0, 0), ×2, 19 cm⁻¹, 2.7 km/s, 5.0 ps, 4.3%; branch 1 at q = (0, 1/7, 0), ×2, 21 cm⁻¹, 2.3 km/s, 4.7 ps, 3.9%; branch 3 at q = (1/5, 0, 0), ×2, 29 cm⁻¹, 4.2 km/s, 1.9 ps, 3.8%; branch 1 at q = (1/5, 0, 0), ×2, 15 cm⁻¹, 2.2 km/s, 5.7 ps, 3.2%; branch 7 at q = (0, 1/7, 1/3), ×4, 51 cm⁻¹, 4.1 km/s, 0.75 ps, 3.1%; branch 2 at q = (0, 0, 1/3), ×2, 19 cm⁻¹, 2.5 km/s, 3.2 ps, 2.9%; branch 1 at q = (1/5, 1/7, 1/3), ×4, 32 cm⁻¹, 2.3 km/s, 2.1 ps, 2.5%; branch 1 at q = (1/5, 1/7, 0), ×4, 24 cm⁻¹, 2.1 km/s, 2.2 ps, 2.4%. The modes nearest Γ also stand for the longer waves that the mesh misses, so their shares, and those of the lowest frequencies, depend on the mesh. The four-phonon rates are sampled at random, so the lifetime and share of a mode that is scattered mostly that way can be far off.", "It would be 71% higher without four-phonon scattering, the same with one isotope of each element, and the same by relaxation times, which treat every collision as resisting the flow. Tunnelling between modes gives 77% of it, or 0.41 W/(m K), which is left out of the shares of the heat above. Our own correction for the longest sound waves, which phono3py's mesh samples poorly, gives 4% of the conductivity. In grains of 100 nm, whose walls scatter every phonon, it is 0.52 W/(m K), or 98% as much. That includes 0.41 W/(m K) of tunnelling, which was calculated again with the walls' scattering added to the modes' widths. Of the heat in those grains, tunnelling aside, half is carried below 51 cm⁻¹ and nine tenths below 356, and the lowest three branches carry 47%. With tunnelling, the conductivity within such a grain is 0.51 W/(m K) along a, 0.49 along b and 0.58 along c. Tunnelling isn't calculated again for the mean values without four-phonon scattering and with one isotope of each element, but is held at 0.41 W/(m K).", "By the fitted force constants, the lowest optical mode at Γ is 36 cm⁻¹, with 51% of its kinetic energy on O (18% on O4 and 14% on O1), 33% on K (21% on K2 and 13% on K1) and 16% on Cr; and the lowest mode of the waves that double the cell, at q = (0, 0, 1/2), is 25 cm⁻¹, moving the atoms mostly along a, with 34% of its kinetic energy on K (22% on K2 and 13% on K1), 33% on O (10% on O4) and 27% on Cr. Under 40 cm⁻¹ the fit can be off by tens of cm⁻¹, and can hide a weak instability. A mode can be low because its atoms are heavy, so these shares needn't show which atom is held most loosely.", "At 300 K its phonons are strongly damped. Heat then also shifts their frequencies, which is left out, and can change the value by a third or more. The widths and the four-phonon share may be too high, and the conductivity too low, since the crystal has stiff bonds, with phonons up to 1018 cm⁻¹, and where such bonds swing, as in a molecular ion, this method can overstate four-phonon scattering.", "A separate calculation of its harmonic spectrum, by frozen waves, found no imaginary mode at its own wavevectors."]}, "run_times": {"this_property": ["Drawing of randomly displaced supercells: 4 s on 4 vCPUs (AMD EPYC).", "r²SCAN single point, 74 runs: from 7 s (84 atoms, 4 k-points) to 69 s (140 atoms, 3 k-points) on 16 vCPUs, summing to 24 min.", "r²SCAN DFPT permittivity and Born charges with their ground state (28 atoms, 24 k-points, further k-points of its own for the field's response): 11 s on 16 vCPUs (AMD EPYC).", "phono3py and FourPhonon, phonon Boltzmann transport with three-phonon scattering and randomly sampled four-phonon processes, after a fit of force constants to given forces (28 atoms, 210 three-phonon q-points): 11 min on 16 vCPUs (AMD EPYC).", "Together these used 9.5 vCPU-hours."]}}